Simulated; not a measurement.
{"title": "As₄(g) → As₄*, on Si(111)-2×2 with adatoms", "sort": "adsorption of a growth species", "process": "epitaxy on Si from the vapour, or its doping, pretreatment or contamination", "equation": "As₄(g) → As₄*", "surface": "Si(111)-2×2 with adatoms: one adatom over a second-layer atom (the T4 site) and one rest atom in each 2×2 unit, as a model of the clean face's larger reconstruction. It is clean. In the equation, * marks a group on the surface.", "molecules": ["tetraarsenic"], "series": [{"series": "adsorption of a growth species, as the reaction changes (crystal: Si; face: (111)-2×2 with adatoms; cover: none)", "what_changes": "the reaction", "here": "As₄(g) → As₄*"}, {"series": "adsorption of a growth species, as the face changes (reaction: As₄(g) → As₄*; crystal: Si; cover: none)", "what_changes": "the face", "here": "(111)-2×2 with adatoms"}], "method": {"slab": "The slab has 8 atomic layers, and was built at the bulk's r²SCAN+rVV10 lattice constants. Its lowest two layers are held, as is the underside's ending of H. The top's reconstruction and cover were chosen, and weren't tested against others. For this record DFT relaxed all but the 36 held atoms of the slab's 111 (Si₉₉H₁₂), in a periodic cell of 13.31 by 13.31 Å at 60° (1.54 nm²) that is 30 Å high.", "dft": "Plane-wave PAW DFT in our DFT code, with a cutoff of 510 eV (around which the plane waves fade out), a 2×2 mesh of k-points shifted from Γ by 0.5 and 0.5 of a step, Gaussian smearing of 0.02 eV and a dipole correction. Each gas is one molecule in a box, at the same cutoff. Structures were converged on r²SCAN+rVV10's own forces, to 0.03 eV/Å unless a doubt says otherwise, by our optimiser, in which a learned potential only chooses the next point. Each energy is then a single point with a search for lower electronic states, magnetic ones included. The values in HSE06-D3(BJ), rev-vdW-DF2 and RPBE are such single points on r²SCAN+rVV10's structures, and not those methods' own minima or saddles. RPBE has no dispersion term, so can put a state that dispersion binds, as it does a large adsorbed molecule, far too high.", "search": "Where a state's sites or forms were searched, that was done with the potential PET-MAD (PET-MAD-S 1.6, learned from r²SCAN without spin), with D3(BJ) added. DFT relaxed the lowest few, and its lowest is given, passing over any that were seen to have split or swapped atoms. A lower form may exist."}, "known_errors": ["This sort of step hasn't been checked against measurements. Where 17 of our saddles' energies from the gas were set against experiments, mostly for small molecules on silicon and metals, r²SCAN+rVV10 was off by 0.38 eV on average (70% of their mean size), and too low in 16. On the same structures the error was 0.30 eV (55%) in rev-vdW-DF2, 0.28 eV (51%) in RPBE.", "On our structures, mostly of non-metals, VASP's single points repeated 133 of r²SCAN+rVV10's barriers to 0.008 eV on average (1% of their mean size), and 159 reaction energies to 0.012 eV (1%). A finer k-mesh moved such values by under 0.01 eV on average (under 1%), and by 0.17 eV at most.", "Energies are electronic ones, extrapolated to no smearing, with no zero-point, thermal or entropy terms and no spin–orbit coupling. They hold for this slab and coverage, and the slab's size wasn't varied for this case."], "doubts": ["Some of these results are doubtful; see the notes after them."], "values": [{"quantity": "adsorption energy", "definition": "The energy with the molecule in the lowest place that was found, less that of the surface and the molecule apart, so it's negative where it binds. No path from the gas was calculated.", "eV": {"r²SCAN+rVV10": -1.39, "HSE06-D3(BJ)": -1.87, "rev-vdW-DF2": -1.35, "RPBE": -0.42}, "agreement": "The slab's 3 methods with dispersion agree on the sign, and span 0.52 eV, or 37% of r²SCAN+rVV10's value. RPBE, without dispersion, has the same sign as r²SCAN+rVV10."}], "states": {"about": "All of these are r²SCAN+rVV10's, unless a key names another method. An atom's number is its place in the cell, and a bonded neighbour is any atom within about 1.3 times the sum of the covalent radii, which at a saddle can be a mere contact. Bader's charges are left out where their basins were doubtful, and on a slab with covalent bonds between like atoms, where their signs can mislead. Löwdin's are on another scale, and are too positive by the electrons that their orbitals miss, as their mean shows. A slab's gap and edges are those of the whole thin slab at its k-points, surface states and underside included, so they aren't the material's own. Those points omit Γ, so they can overstate even the slab's gap, and serve only to compare states. Where a molecule has no bound empty level, its LUMO is a state of its box. The dipole is the whole cell's, and is positive where its positive end is on top.", "each": [{"state": "the surface", "formula": "Si₉₉H₁₂", "forms_relaxed_by_dft": 1, "loewdin_charges_e": {"mean of all atoms": 0.04}, "gap_eV": {"r²SCAN+rVV10": 0.79, "HSE06-D3(BJ)": 1.11}, "band_edges_from_the_vacuum_eV": {"r²SCAN+rVV10": {"highest_filled": -5.12, "lowest_empty": -4.32}, "HSE06-D3(BJ)": {"highest_filled": -5.24, "lowest_empty": -4.13}}, "dipole_e_Å": -0.23}, {"state": "As₄ in the gas", "formula": "As₄", "bonded_neighbours_Å": {"As1": "As2 2.42, As4 2.42, As3 2.42", "As2": "As1 2.42, As3 2.42, As4 2.42"}, "loewdin_charges_e": {"As1": 0.07, "As2": 0.07, "mean of all atoms": 0.07}, "homo_lumo_gap_eV": {"r²SCAN+rVV10": 4.6, "HSE06-D3(BJ)": 5.15}}, {"state": "As₄ on the surface", "formula": "Si₉₉As₄H₁₂", "forms_relaxed_by_dft": 5, "bonded_neighbours_Å": {"As112": "As114 2.44, As115 2.44, As113 2.47", "As113": "Si109 2.45, Si11 2.98, As112 2.47, As115 2.47"}, "loewdin_charges_e": {"As112": 0.07, "As113": 0.04, "mean of all atoms": 0.04}, "gap_eV": {"r²SCAN+rVV10": 0.72, "HSE06-D3(BJ)": 1.03}, "band_edges_from_the_vacuum_eV": {"r²SCAN+rVV10": {"highest_filled": -4.99, "lowest_empty": -4.27}, "HSE06-D3(BJ)": {"highest_filled": -5.13, "lowest_empty": -4.1}}, "dipole_e_Å": -0.12, "positions_Å": "Si11 12.23 -1.92 17.91; Si109 16.57 -1.92 19.06; As112 12.79 -0.73 21.56; As113 14.32 -1.92 20.03; As114 11.20 -1.94 20.16; As115 12.81 -3.17 21.52"}]}, "notes_on_the_results": {"doubts": ["As DFT relaxed the state “As₄ on the surface”, Si109–As113 formed."]}, "run_times": ["relaxations with the learned potential PET-MAD and D3(BJ) (115 atoms): 156 s on 8 vCPUs (AMD EPYC).", "r²SCAN+rVV10 relaxation in our DFT code, with the learned potential PET-MAD choosing the steps, 6 runs (111 to 115 atoms): 100 to 446 s each on 16 vCPUs (AMD EPYC, Intel Xeon).", "r²SCAN+rVV10 single point in our DFT code, with a search for lower electronic states, 6 runs (111 to 115 atoms): 164 to 705 s each on 16 vCPUs (AMD EPYC, Intel Xeon).", "rev-vdW-DF2 single point in our DFT code, with a search for lower electronic states, 2 runs (111 to 115 atoms): 172 to 280 s each on 16 vCPUs (AMD EPYC, Intel Xeon).", "RPBE single point in our DFT code, with a search for lower electronic states, 2 runs (111 to 115 atoms): 112 to 287 s each on 16 vCPUs (Intel Xeon).", "HSE06-D3(BJ) single point in our DFT code, with a search for lower electronic states (111 atoms): 881 s on 16 vCPUs (Intel Xeon).", "r²SCAN+rVV10 relaxation of a molecule in our DFT code, with the learned potential PET-MAD choosing the steps (4 atoms): 13 s on 8 vCPUs (AMD EPYC).", "r²SCAN+rVV10 single point of a molecule in our DFT code, with a search for lower electronic states (4 atoms): 14 s on 8 vCPUs (AMD EPYC).", "rev-vdW-DF2 single point of a molecule in our DFT code, with a search for lower electronic states (4 atoms): 10 s on 8 vCPUs (AMD EPYC).", "RPBE single point of a molecule in our DFT code, with a search for lower electronic states (4 atoms): 6 s on 8 vCPUs (AMD EPYC).", "HSE06-D3(BJ) single point of a molecule in our DFT code, with a search for lower electronic states (4 atoms): 14 s on 8 vCPUs (AMD EPYC).", "ωB97M-V single point of a molecule in our DFT code, with a search for lower electronic states (4 atoms): 32 s on 8 vCPUs (AMD EPYC).", "HSE06-D3(BJ) single point in our DFT code, with a search for lower electronic states (115 atoms): 20 s on one H100."]}